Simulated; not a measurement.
{"formula": "Hg3Se2Cl2", "space_group": "I2_13", "property": "point defect", "of": {"defect": "Se on Cl's site"}, "method": {"name": "r²SCAN+rVV10 supercell at one k-point, searched from several starting structures in PBEsol, corrected for its size, and set against HSE06's band edges", "program": "VASP 6.6.1, with our DFT code for the band edges and the permittivity, and pydefect 0.10.1 for the correction"}, "notes": ["Charges from +3 to −1 were calculated, in a supercell of 56 atoms whose images lie 12.8 Å apart. There, at one mean-value k-point, away from Γ, VASP relaxed 17 defect structures with PBEsol, and then, with r²SCAN+rVV10, the best at each charge that the defect held. A relaxation stops, often at its first step in the second functional, once it is predicted to gain under 4 meV more in the first or 8 meV in the second, and that gain is counted. One that runs out of steps may have up to 50 meV left. The size correction (after Kumagai and Oba) uses a static permittivity of 14.2.", "Only the nearest neighbours are listed, so longer bonds may be left out.", "The remaining notes are on the crystal's structure and ground state.", "The gap in r²SCAN+rVV10 is typically 20 to 30% too narrow, by our tests."], "caution": "Some of these results are doubtful; see the notes after them.", "structure": {"cell": {"a": 9.058}, "sites": [["Hg", "12b", 0.3084, 0, 0.25], ["Se", "8a", 0.2768, 0.2768, 0.2768], ["Cl", "8a", 0.0189, 0.0189, 0.0189]], "relaxed_in": "r²SCAN+rVV10", "starting_structure": "a measured one from the Crystallography Open Database"}, "values": {"stable_charges": null, "transition_levels": null, "formation_energy_with_fermi_level_at_valence_band_top_eV": null, "formation_energy_with_fermi_level_in_mid_gap_eV": null}, "ground_state": {"method": "r²SCAN+rVV10", "program": "our DFT code", "energy_above_hull_meV_per_atom": 0, "magnetic_order": "none"}, "notes_on_the_results": {"notes": ["The band edges are HSE06's, by our DFT code, 2.9 eV apart. Aligned by the mean electrostatic potential, HSE06's valence-band top lies 0.39 eV below r²SCAN+rVV10's, and its conduction-band bottom 0.28 eV above r²SCAN+rVV10's, whose gap is 2.21 eV with the supercell's settings. These values leave out spin–orbit coupling, which narrows the ground state's gap by 0.02 eV. Unless it is said below, a deep level stays put while those edges move, so its depth changes by that edge's shift.", "The defect's levels aren't settled, since at a charge of +3 the whole cell rearranged. Started from the same rearrangement, the perfect supercell gains nothing that matters in PBEsol, so the rearrangement is the defect's own, and reaches too far for this cell.", "The study goes on without counting those runs of the defect, so none of the numbers below is settled. That leaves no calculated state at a charge of +3, though one there may be stable. It may lie far lower, so any formation energy below may be far too high, and any charge beyond those that were calculated is a guess. As the Fermi level rises through the gap, the defect's charge goes from +2 to 0, then −1. (+2/0) lies 0.82 eV above the valence-band top and 2.06 eV below the conduction-band bottom. It takes more than one electron at once, but there the charge +1 lies 0.01 eV higher, so near that a negative U isn't shown. (0/−1) lies 1.25 eV above the valence-band top and 1.64 eV below the conduction-band bottom. A missing state could only deepen the acceptor level.", "At a charge of −1, it has 6 Hg at 2.67 to 3.33 Å, where Cl had 6 Hg at 2.90 to 3.36 Å. At a charge of 0, with one unpaired electron and 55% of the atoms' spin on one Se, it has 5 Hg at 2.69 to 3.38 Å, where Cl had 6 Hg at 2.90 to 3.36 Å (of which 1 Hg is now 3.64 Å away), and lies 0.3 Å off the site. At a charge of +2, with one unpaired electron and 86% of the atoms' spin on two Se, it has 1 Cl at 2.19 Å and 1 Hg at 2.64 Å, where Cl had 6 Hg at 2.90 to 3.36 Å (of which 5 Hg are now 3.58 to 4.84 Å away), and lies 1.8 Å off the site, and one Hg atom has moved 1.1 Å off its site.", "Formation energy, not settled: 1.08 eV with the Fermi level in mid-gap (−0.37 eV at the valence-band top and −0.36 eV at the conduction-band bottom), under the conditions of growth that favour the defect most, with chemical potentials, counted from the elements at 0 K, of 0.00 eV for Se and −1.30 eV for Cl, in equilibrium with elemental Se and solid HgSe from the Materials Project. Under the conditions that favour it least, it costs 0.54 eV more. Where the energy is below zero, the defect would form until it had moved the Fermi level.", "At a charge of 0 the defect can capture an electron from the conduction-band bottom, which frees 1.64 eV. Its luminescence isn't settled, since its levels aren't, so these numbers are only for information. The atoms then move, by 9.1 amu^½ Å in mass-weighted distance, and give 0.39 eV to phonons, so the emission peaks at 1.25 eV. Of that relaxation, 0.16 eV is the correction for the cell's size, mostly for the ions' polarisation beyond it. The motion and its forces are only those within the cell. By the forces that set off that motion, the phonons' mean energy is 12 meV, and so the Huang–Rhys factor is 32. That makes the band 0.16 eV wide at half its height in the cold, and 0.34 eV at 300 K. The two states' parabolas cross 0.99 eV up, which is the classical barrier to capture without light. Any error in HSE06's gap passes into these energies.", "At a charge of +3 at least one starting structure didn't settle, or rearranged the whole cell, and is left out.", "These further numbers aren't settled. A state at a charge of +3 isn't counted, since the whole cell rearranged. If it is counted, then by r²SCAN+rVV10's own states, at +3, +2, +1, 0 and −1, (+3/+2) lies 0.73 eV above the valence-band top."], "on_the_method": {"known_error": "This sort of defect wasn't checked systematically, but donors' levels deeper than 0.1 eV were 0.4 eV from measured ones on average, and anion vacancies' 0.6 eV; formation energies were 0.5 eV off for Schottky and Frenkel pairs, nearly all in halides, and a like calculation of neutral oxygen vacancies was 0.8 eV off."}}, "run_times": {"this_property": ["Our DFT code, r²SCAN single point, 2 runs (14 atoms): 10 s (3×3×3 k-mesh) and 23 s (5×5×5 k-mesh) on 4 vCPUs (Intel Xeon).", "Our DFT code, r²SCAN single point with band energies, 2 runs (14 atoms, 3×3×3 k-mesh): 20 s (bands at 9 k-points) and 23 s (bands at 22 k-points) on 4 vCPUs (Intel Xeon).", "Our DFT code, HSE06 single point with band energies (14 atoms, 3×3×3 k-mesh, bands at 1 k-point): 30 s on 16 vCPUs (AMD EPYC).", "Our DFT code, r²SCAN single point with band energies (14 atoms, 4×4×4 k-mesh, bands at 4 k-points): 19 s on 4 vCPUs (Intel Xeon).", "Our DFT code, r²SCAN DFPT Γ-point phonons, permittivity and Born charges with their ground state (14 atoms, 4×4×4 k-mesh, further k-points of its own for the field's response): 45 s on 16 vCPUs (AMD EPYC).", "pydefect, finite-size charge corrections, 21 runs: 2 to 3 s each on 4 vCPUs, summing to 50 s.", "Its runs, timed or not, include those on the perfect crystal, and any on an element, but not those behind its hull of competing phases."]}}